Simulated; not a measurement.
{"formula": "BaO", "space_group": "Fm-3m", "property": "the elastic constants, and the bulk, shear and Young's moduli", "method": {"name": "small strains, starting from the crystal as relaxed in r²SCAN+D4", "program": "our DFT code", "run_in": "r²SCAN+D4", "as_run": ["Our DFT code strained the relaxed crystal, in r²SCAN+D4."], "in_general": "The cell is strained slightly along each independent direction, its atoms are relaxed, and the elastic constants are read from the stresses, in the ground state's own method and magnetic order. The moduli are Hill's means for a dense polycrystal at 0 K. They say how a perfect crystal gives at first, and nothing of when it yields or breaks. Our DFT code, VASP or ABINIT gives the forces and stresses, and our own scripts fit the constants to them. Outside our DFT code they also relax the atoms, and they correct VASP's stress for its cutoff."}, "notes": ["Our DFT code strained the relaxed crystal, in r²SCAN+D4."], "values": {"bulk_modulus_in_GPa": 77, "shear_modulus_in_GPa": 38, "Young's_modulus_in_GPa": 97}, "structure": {"cell": {"a": 5.531}, "sites": [["Ba", "4a", 0, 0, 0], ["O", "4b", 0.5, 0.5, 0.5]], "relaxed_in": "r²SCAN+D4", "starting_structure": "a measured one from the Crystallography Open Database"}, "notes_on_the_results": {"notes": ["Elastic constants in GPa (atoms relaxed under strains of about 1%): C₁₁ = 135, C₁₂ = 48.2, C₄₄ = 34.4.", "A polycrystal, by Hill's mean: bulk modulus 77.2 GPa, shear modulus 37.7 GPa, Young's modulus 97.4 GPa, Poisson's ratio 0.29.", "A scan of these strained cells with the program dftd4 found no sharp step in D4."]}, "run_times": {"this_calculation": ["Our DFT code, r²SCAN+D4 relaxation in a fixed cell for the elastic constants, 3 runs (2 atoms, 432 k-points, 1 step): 1 to 3 s each on 4 vCPUs, summing to 6 s.", "dftd4, D4 dispersion coefficients under strain (2 atoms): 1 s on 4 vCPUs (AMD EPYC).", "Together these used 28 vCPU-seconds."]}}